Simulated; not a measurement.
{"formula": "Li3NpSb2Se6", "space_group": "C2/m", "property": "orbital make-up of the electronic states", "method": {"name": "r²SCAN, with Löwdin's projections of the states", "program": "our DFT code", "known_error": "In our tests on 61 crystals, our DFT code and VASP agreed within 0.05 eV on a centre and 1 point on a share nine times in ten, but another choice of orbitals often changes a share by 10 to 60% of itself, and typically moves a centre by 0.1 eV, or by 0.3 for an early metal's d and 0.7 for a metal's p."}, "notes": ["Our DFT code projects the states on free atoms' orbitals, made orthogonal by Löwdin's method, and our own script averages over energy, so counts and shares are approximate.", "A shell's centre is the mean energy of the middle 80% of its filled states, over all its element's atoms, and its marks are the means around their 10% and 90% points. Its count includes its share of the bonds, so a formally empty shell has one too.", "Energies are from the valence-band top, and states are counted down to −12 eV, or −17 for Np 6d, Sb 5s, Sb 5p and Se 4p. A shell may have gaps between its marks, so its centre is a mean and needn't be a level. Weight in a distant band can pull a mark far out, and the centre too.", "In reality the 5f states of Np are much changed by spin–orbit coupling and by correlation, which are left out, so their figures are only a rough guide.", "The shares of the highest filled and the lowest empty state are means over any states that are degenerate with them. Those within 0.3 eV can differ, since a flatter band nearby can outweigh that state.", "The rest of the states lies in shells that aren't named, such as most elements' outer s, or in no orbital, as between the atoms. Most metals' empty p shells aren't projected on, so their neighbours' counts and shares take in part of that weight.", "The d shell of Np is wide enough to take in part of the neighbours' states, so its weight in the filled states can be too high.", "These states are calculated without spin–orbit coupling, which would split Sb 5p and Se 4p.", "The remaining notes are on the crystal's structure and ground state.", "A partly filled 5f shell has several states in r²SCAN, and a calculation can end in one that is up to 0.1 eV per atom above the lowest, with another gap and another ranking of the magnetic orders.", "The ground state's moments on neptunium are the spins alone, without the orbital moments that spin–orbit coupling brings. The real moments on neptunium, and their order, may be quite different, or they may vanish.", "r²SCAN puts the filled 5f levels of neptunium too high and the empty ones too low, so the real gap may be much wider than r²SCAN's.", "With spin–orbit coupling a gap in r²SCAN is usually too narrow, so it needn't be nearer the real one than the gap without.", "r²SCAN can choose the wrong magnetic order, or give one to a crystal that really has none."], "caution": "The crystal's structure or ground state is in some doubt; see the notes after the results.", "structure": {"cell": {"a": 7.095, "b": 12.317, "c": 6.946, "beta": 109.52}, "sites": [["Li", "2a", 0, 0, 0], ["Li", "4g", 0, 0.3197, 0], ["Np", "2d", 0, 0.5, 0.5], ["Sb", "4h", 0, 0.1652, 0.5], ["Se", "4i", 0.2441, 0, 0.7583], ["Se", "8j", 0.2464, 0.1694, 0.2436]], "relaxed_in": "r²SCAN", "starting_structure": "a calculated one from the Alexandria database"}, "values": {"filled_shells": {"Np 6d": {"electrons_per_atom": 1.9, "centre_eV": null, "lower_mark_eV": null, "upper_mark_eV": -1.3}, "Np 5f": {"electrons_per_atom": 4.2, "centre_eV": -0.34, "lower_mark_eV": -1.7, "upper_mark_eV": 0.0}, "Sb 5s": {"electrons_per_atom": 2.0, "centre_eV": -8.38, "lower_mark_eV": -12.5, "upper_mark_eV": -1.0}, "Sb 5p": {"electrons_per_atom": 2.3, "centre_eV": null, "lower_mark_eV": null, "upper_mark_eV": -2.8}, "Se 4p": {"electrons_per_atom": 4.7, "centre_eV": -2.77, "lower_mark_eV": -4.8, "upper_mark_eV": -1.3}}, "shares_within_0.3_eV_of_the_valence_band_top_percent": {"Np 5f": 83, "Se 4p": 14, "Sb 5p": 2, "Sb 5s": 1, "the rest": 1}, "shares_within_0.3_eV_of_the_conduction_band_bottom_percent": {"Sb 5p": 37, "Np 5f": 30, "Se 4p": 17, "Np 6d": 1, "the rest": 15}, "shares_of_the_highest_filled_state_percent": {"Np 5f": 76, "Se 4p": 20, "Sb 5p": 2, "the rest": 2}, "shares_of_the_lowest_empty_state_percent": {"Sb 5p": 42, "Np 5f": 22, "Se 4p": 17, "Np 6d": 1, "the rest": 17}}, "ground_state": {"method": "r²SCAN", "program": "our DFT code", "energy_above_hull_meV_per_atom": 16, "magnetic_order": "antiferromagnetic", "kind_of_order_is_decided_in_this_method": false}, "notes_on_the_results": {"notes": ["Part of Np 6d lies far down, among the s bands, which pull its lower mark down to −13.1 eV, and can pull its centre too, which comes out at −4.52 eV, so neither is given as a value.", "Part of Sb 5p lies far down, among the s bands, which pull its lower mark down to −10.8 eV, and can pull its centre too, which comes out at −4.60 eV, so neither is given as a value.", "The remaining notes are on the crystal's structure and ground state.", "The ground state's band edges weren't searched for again with spin–orbit coupling, so its gap with that may be too wide.", "Its orders lie further apart than couplings of spins could put them, mostly by their fillings of the 5f orbitals, so the order is in doubt."]}, "run_times": {"this_property": ["Our DFT code, r²SCAN single point with density of states (24 atoms, 48 k-points, 360-point k-mesh for the density of states, spin-polarised): 16 min on 16 vCPUs (Intel Xeon)."]}}